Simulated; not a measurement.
{"formula": "Fe3Al2Si3O12", "space_group": "Cc", "property": "magnetic ordering temperature, exchange couplings and magnons", "method": {"name": "r²SCAN+U (U = 2.5 eV on Fe) fit to collinear orders' energies, with a classical Monte Carlo", "program": "The DFT code and UppASD 6.0.2", "known_error": "On oxides and fluorides with a U it was mostly too low, and came within a quarter of the measured ordering temperature for 7 of 9 in our first test but only 1 of 11 in a second, where it gave 0.1 to 2 times the measured one, and it was far too high for a ferromagnetic iodide."}, "notes": ["These values belong to the calculated collinear order, which may well not be the real one, and another order would have others.", "The couplings are from the energies of collinear orders, with the relaxed crystal held. 147 runs were made, in cells of up to 160 atoms. The k-meshes have 8 to 16 points.", "The model leaves out anisotropy, which can hold a collinear order against a small gain.", "The Curie–Weiss temperature is much rougher than an ordering temperature, and can have the wrong sign where couplings compete.", "A coupling's neighbours are the number of such pairs that an atom of its first site has, on average.", "With the same couplings, quantum spins S would have mean-field and Curie–Weiss temperatures (S + 1)/S times as large as these classical ones.", "With a U the couplings and magnons may still be too strong. Classical spins order too low, which can hide that in the temperature.", "An element's sites are numbered as they come in the structure.", "The remaining notes are on the crystal's structure and ground state.", "The measured crystal that matches it was made under high pressure, and may be only metastable at normal pressure.", "In our tests on oxides, the gap in r²SCAN with a U missed measured ones by 0.5 eV on average, and was about as often too wide as too narrow.", "r²SCAN+U can choose the wrong magnetic order, or give one to a crystal that really has none.", "With a U, an order of the d orbitals can distort a crystal far more than it really does."], "caution": "Some of these results are doubtful; see the notes after them.", "values": {"curie_temperature_K": null, "mean_field_temperature_K": null, "curie_weiss_temperature_K": -11, "model_keeps_the_order": false, "magnon_bandwidth_meV": null, "mean_spins_with_what_they_induce_μB": {"Fe2": 4.0, "Fe1": 4.0, "Fe3": 4.0, "Fe6": 4.0, "Fe4": 4.0, "Fe5": 4.0}, "chief_couplings": [{"pair": "Fe2–Fe3", "distance_Å": 3.47, "neighbours": 1, "spins": "parallel", "J_meV": 0.37}, {"pair": "Fe2–Fe3", "distance_Å": 5.4, "neighbours": 1, "spins": "parallel", "J_meV": -0.04}, {"pair": "Fe2–Fe3", "distance_Å": 5.41, "neighbours": 1, "spins": "parallel", "J_meV": -0.04}, {"pair": "Fe2–Fe3", "distance_Å": 6.81, "neighbours": 1, "spins": "parallel", "J_meV": -0.1}, {"pair": "Fe2–Fe4", "distance_Å": 3.48, "neighbours": 1, "spins": "parallel", "J_meV": 0.37}, {"pair": "Fe2–Fe4", "distance_Å": 5.39, "neighbours": 1, "spins": "parallel", "J_meV": -0.03}, {"pair": "Fe2–Fe4", "distance_Å": 5.39, "neighbours": 1, "spins": "parallel", "J_meV": -0.02}, {"pair": "Fe2–Fe4", "distance_Å": 6.81, "neighbours": 1, "spins": "parallel", "J_meV": -0.1}, {"pair": "Fe3–Fe4", "distance_Å": 3.49, "neighbours": 1, "spins": "parallel", "J_meV": 0.36}, {"pair": "Fe3–Fe4", "distance_Å": 5.39, "neighbours": 2, "spins": "parallel", "J_meV": -0.03}, {"pair": "Fe3–Fe4", "distance_Å": 6.81, "neighbours": 1, "spins": "parallel", "J_meV": -0.1}, {"pair": "Fe6–Fe5", "distance_Å": 3.49, "neighbours": 1, "spins": "parallel", "J_meV": 0.29}, {"pair": "Fe6–Fe5", "distance_Å": 5.38, "neighbours": 1, "spins": "parallel", "J_meV": -0.03}, {"pair": "Fe6–Fe5", "distance_Å": 5.41, "neighbours": 1, "spins": "parallel", "J_meV": -0.04}, {"pair": "Fe6–Fe5", "distance_Å": 6.81, "neighbours": 1, "spins": "parallel", "J_meV": -0.1}, {"pair": "Fe2–Fe5", "distance_Å": 3.53, "neighbours": 1, "spins": "opposed", "J_meV": -0.5}, {"pair": "Fe2–Fe5", "distance_Å": 5.39, "neighbours": 1, "spins": "opposed", "J_meV": -0.05}, {"pair": "Fe2–Fe5", "distance_Å": 5.42, "neighbours": 1, "spins": "opposed", "J_meV": -0.05}, {"pair": "Fe2–Fe5", "distance_Å": 6.76, "neighbours": 1, "spins": "opposed", "J_meV": -0.1}, {"pair": "Fe2–Fe6", "distance_Å": 3.54, "neighbours": 1, "spins": "opposed", "J_meV": -0.5}, {"pair": "Fe2–Fe6", "distance_Å": 5.39, "neighbours": 1, "spins": "opposed", "J_meV": -0.04}, {"pair": "Fe2–Fe6", "distance_Å": 5.39, "neighbours": 1, "spins": "opposed", "J_meV": -0.02}, {"pair": "Fe2–Fe6", "distance_Å": 6.76, "neighbours": 1, "spins": "opposed", "J_meV": -0.1}, {"pair": "Fe1–Fe3", "distance_Å": 3.53, "neighbours": 1, "spins": "opposed", "J_meV": -0.56}, {"pair": "Fe1–Fe3", "distance_Å": 5.4, "neighbours": 1, "spins": "opposed", "J_meV": -0.04}, {"pair": "Fe1–Fe3", "distance_Å": 5.4, "neighbours": 1, "spins": "opposed", "J_meV": -0.02}, {"pair": "Fe1–Fe3", "distance_Å": 6.77, "neighbours": 1, "spins": "opposed", "J_meV": -0.1}, {"pair": "Fe1–Fe5", "distance_Å": 3.54, "neighbours": 1, "spins": "parallel", "J_meV": -0.54}, {"pair": "Fe1–Fe5", "distance_Å": 5.38, "neighbours": 1, "spins": "parallel", "J_meV": -0.01}, {"pair": "Fe1–Fe5", "distance_Å": 5.4, "neighbours": 1, "spins": "parallel", "J_meV": -0.01}, {"pair": "Fe1–Fe5", "distance_Å": 6.77, "neighbours": 1, "spins": "parallel", "J_meV": -0.1}, {"pair": "Fe3–Fe5", "distance_Å": 3.58, "neighbours": 1, "spins": "opposed", "J_meV": -0.5}, {"pair": "Fe3–Fe5", "distance_Å": 5.38, "neighbours": 1, "spins": "opposed", "J_meV": -0.02}, {"pair": "Fe3–Fe5", "distance_Å": 5.41, "neighbours": 1, "spins": "opposed", "J_meV": -0.04}, {"pair": "Fe3–Fe5", "distance_Å": 6.71, "neighbours": 1, "spins": "opposed", "J_meV": -0.1}, {"pair": "Fe6–Fe4", "distance_Å": 3.58, "neighbours": 1, "spins": "opposed", "J_meV": -0.51}, {"pair": "Fe6–Fe4", "distance_Å": 5.4, "neighbours": 2, "spins": "opposed", "J_meV": -0.03}, {"pair": "Fe6–Fe4", "distance_Å": 6.72, "neighbours": 1, "spins": "opposed", "J_meV": -0.1}, {"pair": "Fe1–Fe4", "distance_Å": 3.58, "neighbours": 1, "spins": "opposed", "J_meV": -0.52}, {"pair": "Fe1–Fe4", "distance_Å": 5.4, "neighbours": 1, "spins": "opposed", "J_meV": -0.04}, {"pair": "Fe1–Fe4", "distance_Å": 5.4, "neighbours": 1, "spins": "opposed", "J_meV": -0.03}, {"pair": "Fe1–Fe4", "distance_Å": 6.72, "neighbours": 1, "spins": "opposed", "J_meV": -0.1}, {"pair": "Fe1–Fe6", "distance_Å": 3.58, "neighbours": 1, "spins": "parallel", "J_meV": -0.51}, {"pair": "Fe1–Fe6", "distance_Å": 5.39, "neighbours": 1, "spins": "parallel", "J_meV": -0.02}, {"pair": "Fe1–Fe6", "distance_Å": 5.39, "neighbours": 1, "spins": "parallel", "J_meV": -0.01}, {"pair": "Fe1–Fe6", "distance_Å": 6.72, "neighbours": 1, "spins": "parallel", "J_meV": -0.1}, {"pair": "Fe1–Fe1", "distance_Å": 5.77, "neighbours": 2, "spins": "parallel", "J_meV": 0.01}, {"pair": "Fe3–Fe3", "distance_Å": 5.77, "neighbours": 2, "spins": "parallel", "J_meV": 0.01}, {"pair": "Fe6–Fe6", "distance_Å": 5.77, "neighbours": 2, "spins": "parallel", "J_meV": 0.02}, {"pair": "Fe4–Fe5", "distance_Å": 5.77, "neighbours": 2, "spins": "opposed", "J_meV": 0.01}, {"pair": "Fe4–Fe5", "distance_Å": 6.44, "neighbours": 1, "spins": "opposed", "J_meV": 0.01}, {"pair": "Fe4–Fe5", "distance_Å": 6.46, "neighbours": 1, "spins": "opposed", "J_meV": 0.01}, {"pair": "Fe4–Fe5", "distance_Å": 6.49, "neighbours": 1, "spins": "opposed", "J_meV": 0.01}, {"pair": "Fe3–Fe6", "distance_Å": 6.4, "neighbours": 1, "spins": "opposed", "J_meV": 0.0}, {"pair": "Fe3–Fe6", "distance_Å": 6.45, "neighbours": 3, "spins": "opposed", "J_meV": -0.33}, {"pair": "Fe3–Fe6", "distance_Å": 6.45, "neighbours": 1, "spins": "opposed", "J_meV": -0.32}, {"pair": "Fe3–Fe6", "distance_Å": 6.45, "neighbours": 2, "spins": "opposed", "J_meV": 0.01}, {"pair": "Fe3–Fe6", "distance_Å": 6.5, "neighbours": 1, "spins": "opposed", "J_meV": 0.01}, {"pair": "Fe2–Fe1", "distance_Å": 6.41, "neighbours": 1, "spins": "opposed", "J_meV": 0.0}, {"pair": "Fe2–Fe1", "distance_Å": 6.45, "neighbours": 4, "spins": "opposed", "J_meV": -0.33}, {"pair": "Fe2–Fe1", "distance_Å": 6.45, "neighbours": 1, "spins": "opposed", "J_meV": 0.01}, {"pair": "Fe2–Fe1", "distance_Å": 6.45, "neighbours": 1, "spins": "opposed", "J_meV": 0.0}, {"pair": "Fe2–Fe1", "distance_Å": 6.49, "neighbours": 1, "spins": "opposed", "J_meV": 0.01}, {"pair": "Fe4–Fe4", "distance_Å": 6.45, "neighbours": 2, "spins": "parallel", "J_meV": -0.33}, {"pair": "Fe4–Fe4", "distance_Å": 6.45, "neighbours": 2, "spins": "parallel", "J_meV": -0.32}, {"pair": "Fe5–Fe5", "distance_Å": 6.45, "neighbours": 4, "spins": "parallel", "J_meV": -0.33}]}, "structure": {"cell": {"a": 16.314, "b": 11.537, "c": 11.535, "beta": 134.99}, "sites": [["Fe", "4a", 0, 0.0018, 0], ["Fe", "4a", 0.0002, 0.4979, 0.2502], ["Fe", "4a", 0.123, 0.2524, 0.2493], ["Fe", "4a", 0.2464, 0.375, 0.6198], ["Fe", "4a", 0.2509, 0.1249, 0.125], ["Fe", "4a", 0.3731, 0.2479, 0.9995], ["Al", "4a", 0.2479, 0.0009, 0.373], ["Al", "4a", 0.2488, 0.4985, 0.8726], ["Al", "4a", 0.4965, 0.2512, 0.8723], ["Al", "4a", 0.499, 0.2497, 0.3744], ["Si", "4a", 0.123, 0.2495, 0.7472], ["Si", "4a", 0.2474, 0.125, 0.6235], ["Si", "4a", 0.2483, 0.375, 0.1239], ["Si", "4a", 0.373, 0.2504, 0.4973], ["Si", "4a", 0.4971, 0.0003, 0.9971], ["Si", "4a", 0.4969, 0.4997, 0.2469], ["O", "4a", 0.0324, 0.1994, 0.5598], ["O", "4a", 0.0327, 0.2982, 0.7548], ["O", "4a", 0.0447, 0.4024, 0.453], ["O", "4a", 0.0464, 0.0972, 0.8874], ["O", "4a", 0.0947, 0.0486, 0.2544], ["O", "4a", 0.0952, 0.4531, 0.1863], ["O", "4a", 0.1502, 0.2163, 0.4777], ["O", "4a", 0.1505, 0.2855, 0.076], ["O", "4a", 0.1983, 0.0338, 0.6712], ["O", "4a", 0.2003, 0.4657, 0.9779], ["O", "4a", 0.2125, 0.3471, 0.7864], ["O", "4a", 0.2144, 0.1526, 0.8874], ["O", "4a", 0.2813, 0.3477, 0.4532], ["O", "4a", 0.2829, 0.1527, 0.3581], ["O", "4a", 0.296, 0.0347, 0.5741], ["O", "4a", 0.2984, 0.4656, 0.2707], ["O", "4a", 0.3449, 0.2151, 0.7704], ["O", "4a", 0.3453, 0.2831, 0.173], ["O", "4a", 0.4001, 0.0489, 0.9914], ["O", "4a", 0.4002, 0.4488, 0.0601], ["O", "4a", 0.4467, 0.4026, 0.7862], ["O", "4a", 0.4489, 0.0975, 0.3583], ["O", "4a", 0.4637, 0.2025, 0.686], ["O", "4a", 0.4643, 0.2995, 0.4918]], "relaxed_in": "r²SCAN+U (U = 2.5 eV on Fe)", "starting_structure": "a measured one from the Crystallography Open Database"}, "ground_state": {"method": "r²SCAN+U", "program": "dft", "energy_above_hull_meV_per_atom": 0, "magnetic_order": "ferrimagnetic", "kind_of_order_is_decided_in_this_method": false}, "notes_on_the_results": {"notes": ["They are fitted to E = −Σ J e·e over pairs of unit vectors, so a positive J favours parallel spins. There are 78 couplings, out to 6.8 Å, which take in those of longer bonds. Of the couplings, 2 are too small to tell from none, and taken as none. The fit misses the energies by 0.00 meV per spin, where those energies span 2.4 meV per spin. One of the orders lies 0.23 meV per spin below the calculated order.", "All of one atom's couplings add up to: Fe2 +3.05, Fe1 +1.41, Fe3 +3.06, Fe6 +2.12, Fe4 +0.43, Fe5 −0.55 meV. In such a sum each counts as positive where it favours this order. In the model, parallel spins lie 2.2 meV per spin above this order, with the structure held.", "Cooled in UppASD, the model ends in a spiral or canted state, 0.28 meV per spin below this order. That gain is 26.0% of the cooled state's energy. In that state the Fe5–Fe5 pairs at 6.45 Å that are parallel in this order have a mean cosine of −0.92, and the Fe4–Fe4 pairs at 6.45 Å that are parallel in this order have a mean cosine of −0.77.", "In a classical Monte Carlo (UppASD) the cooled state orders at 5.9 K, against 9.3 K in mean field. Since that state isn't the collinear order that was calculated, neither of its temperatures is given as a value.", "The remaining notes are on the crystal's structure and ground state.", "The crystal's structure is within 0.1 Å of space group Ia-3d.", "The crystal's relaxation began in space group Ia-3d with 80 atoms in the primitive cell, and didn't keep that symmetry.", "The magnetic order is undecided, since the lowest states are too close to rank with confidence. Its opposed Fe moments are equal, as in an antiferromagnet, and it counts as ferrimagnetic only because no symmetry relates their sites."]}, "run_times": {"this_property": ["r²SCAN+U single point, 147 runs (spin-polarised): from 34 s (80 atoms, 16 k-points) to 3.8 min (160 atoms, 8 k-points) on 16 vCPUs, summing to 3.6 h.", "UppASD, classical Heisenberg Monte Carlo temperature scan with the model's ground state (12 spins and 152 couplings per cell, supercells of some thousands of spins): 28 s on 16 vCPUs (AMD EPYC).", "Together these used 57 vCPU-hours."]}}